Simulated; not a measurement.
{"formula": "HgB4O7", "space_group": "Pmn2_1", "property": "phonon spectrum", "method": {"name": "harmonic phonons by finite displacements in r²SCAN", "program": "The DFT code for the forces and phonopy 4.13 for the interpolation, with our own scripts for the force constants and sums", "known_error": "In our tests of r²SCAN on insulators without moments, the highest optical frequency at Γ, without any longitudinal shift, was typically 1.3% from the measured one (91 crystals) and the entropy at 298 K 1.2% (62), with nine in ten within about 6 and 4%, but one soft polar mode was 30% too low."}, "notes": ["The force constants are from frozen waves at 10 distinct wavevectors, on a superlattice that is at least 12 Å across.", "The LO–TO splitting is from Born charges and ε∞ found by perturbation theory with r²SCAN.", "The optical frequencies at Γ are without the shift of the longitudinal modes.", "The sums over the modes are given whether or not the crystal survives to each temperature, and leave out anharmonicity and thermal expansion.", "An instability between the calculated wavevectors could be missed, as could a weak one to a uniform strain.", "The Debye temperature is that of a Debye spectrum with the same mean frequency, and can lie far from the usual one, which rests on the sound waves.", "The dispersion's lines are in the reciprocal axes of the conventional cell, and run from Γ up to the wave that doubles the primitive cell. A point with * is interpolated, which is least sure for the lowest branches, and can make a real mode imaginary. At ζ = 0 the longitudinal modes have their shift for that direction.", "Wavevectors q are in the reciprocal axes of the conventional cell.", "The values leave out spin–orbit coupling.", "The remaining notes are on the crystal's structure and ground state.", "The measured crystal that matches it was made under high pressure, and may be only metastable at normal pressure.", "A real form can lie above another if it is made at high pressure or temperature. DFT can also misrank two forms, as r²SCAN puts rutile above anatase, and hcp Co above bcc.", "The gap in r²SCAN is typically 20 to 30% too narrow, by our tests."], "values": {"has_imaginary_modes": false, "highest_frequency_cm-1": 1310, "optical_frequencies_at_gamma_cm-1": [57, 63, 91, 96, 100, 101, 123, 133, 226, 243, 256, 264, 286, 292, 301, 313, 357, 409, 444, 448, 459, 489, 491, 499, 505, 530, 555, 572, 593, 611, 619, 631, 644, 655, 662, 664, 731, 739, 739, 772, 773, 802, 808, 816, 820, 824, 833, 893, 895, 904, 913, 928, 943, 972, 983, 984, 989, 1021, 1029, 1036, 1047, 1048, 1054, 1066, 1080, 1140, 1167, 1175, 1309], "highest_longitudinal_frequency_at_gamma_cm-1": 1310, "frequencies_at_zone_boundary_cm-1": {"q = (1/2, 0, 0)": [39, 39, 50, 50, 82, 82, 93, 93, 118, 118, 195, 195, 249, 249, 256, 256, 303, 303, 343, 343, 417, 417, 448, 448, 501, 501, 525, 525, 543, 543, 564, 564, 608, 608, 630, 630, 666, 666, 711, 711, 739, 739, 772, 772, 805, 805, 819, 819, 831, 831, 899, 899, 919, 919, 929, 929, 975, 975, 989, 989, 1025, 1025, 1045, 1045, 1059, 1059, 1102, 1102, 1161, 1161, 1306, 1306], "q = (0, 0, 1/2)": [60, 60, 68, 68, 87, 87, 176, 176, 212, 212, 230, 230, 263, 263, 270, 270, 297, 297, 405, 405, 428, 428, 457, 457, 490, 490, 500, 500, 534, 534, 537, 537, 612, 612, 635, 635, 675, 675, 677, 677, 713, 713, 713, 713, 764, 764, 783, 783, 838, 838, 865, 865, 936, 936, 966, 966, 1003, 1003, 1012, 1012, 1042, 1042, 1064, 1064, 1102, 1102, 1152, 1152, 1178, 1178, 1193, 1193], "q = (1/2, 0, 1/2)": [60, 60, 67, 67, 86, 86, 178, 178, 210, 210, 226, 226, 250, 250, 280, 280, 316, 316, 391, 391, 437, 437, 448, 448, 479, 479, 513, 513, 532, 532, 542, 542, 617, 617, 631, 631, 663, 663, 688, 688, 706, 706, 719, 719, 765, 765, 785, 785, 838, 838, 862, 862, 928, 928, 976, 976, 1002, 1002, 1010, 1010, 1043, 1043, 1053, 1053, 1120, 1120, 1150, 1150, 1170, 1170, 1196, 1196], "q = (1/2, 1/2, 1/2)": [61, 61, 67, 67, 72, 72, 146, 146, 176, 176, 285, 285, 301, 301, 344, 344, 356, 356, 403, 403, 422, 422, 467, 467, 489, 489, 502, 502, 548, 548, 564, 564, 573, 573, 594, 594, 603, 603, 641, 641, 704, 704, 752, 752, 758, 758, 810, 810, 826, 826, 867, 867, 880, 880, 909, 909, 1020, 1020, 1062, 1062, 1072, 1072, 1090, 1090, 1106, 1106, 1143, 1143, 1187, 1187, 1196, 1196], "q = (0, 1/2, 1/2)": [62, 62, 67, 67, 71, 71, 158, 158, 161, 161, 287, 287, 317, 317, 324, 324, 368, 368, 393, 393, 430, 430, 467, 467, 478, 478, 503, 503, 544, 544, 569, 569, 578, 578, 586, 586, 619, 619, 631, 631, 717, 717, 728, 728, 773, 773, 796, 796, 838, 838, 856, 856, 893, 893, 908, 908, 1020, 1020, 1062, 1062, 1070, 1070, 1095, 1095, 1102, 1102, 1141, 1141, 1190, 1190, 1194, 1194], "q = (0, 1/2, 0)": [65, 66, 67, 74, 81, 87, 149, 182, 199, 210, 226, 241, 255, 277, 279, 291, 336, 341, 385, 407, 409, 419, 424, 425, 435, 463, 463, 529, 540, 549, 564, 578, 599, 600, 636, 642, 661, 676, 690, 695, 723, 737, 744, 746, 775, 781, 802, 811, 814, 826, 895, 898, 907, 916, 957, 957, 972, 981, 1014, 1016, 1022, 1028, 1059, 1067, 1082, 1091, 1133, 1151, 1167, 1177, 1184, 1201], "q = (1/2, 1/2, 0)": [66, 66, 69, 69, 83, 83, 171, 171, 189, 189, 240, 240, 272, 272, 281, 281, 363, 363, 384, 384, 404, 404, 420, 420, 437, 437, 512, 512, 539, 539, 584, 584, 594, 594, 633, 633, 674, 674, 694, 694, 733, 733, 737, 737, 783, 783, 800, 800, 821, 821, 892, 892, 919, 919, 963, 963, 971, 971, 1007, 1007, 1021, 1021, 1066, 1066, 1094, 1094, 1146, 1146, 1162, 1162, 1197, 1197]}, "dispersion_cm-1": {"(ζ, 0, 0)": {"ζ = 0": [0, 0, 0, 57, 63, 91, 96, 100, 112, 133, 153, 226, 244, 256, 264, 286, 292, 301, 313, 357, 409, 444, 449, 459, 489, 491, 499, 505, 530, 555, 572, 593, 611, 619, 631, 653, 655, 664, 666, 731, 739, 739, 772, 773, 802, 808, 816, 824, 828, 833, 895, 904, 911, 917, 928, 943, 972, 983, 984, 989, 1021, 1029, 1043, 1047, 1048, 1066, 1080, 1140, 1140, 1167, 1303, 1309], "ζ = 1/4*": [21, 25, 47, 59, 60, 90, 93, 100, 110, 129, 162, 223, 247, 252, 260, 270, 297, 299, 328, 353, 412, 433, 446, 454, 499, 501, 505, 508, 540, 548, 563, 598, 602, 614, 619, 644, 664, 664, 685, 729, 734, 741, 772, 773, 803, 807, 817, 822, 830, 832, 896, 902, 914, 919, 924, 939, 972, 980, 986, 990, 1022, 1028, 1044, 1047, 1052, 1064, 1086, 1122, 1153, 1166, 1304, 1308], "ζ = 1/2": [39, 39, 50, 50, 82, 82, 93, 93, 118, 118, 195, 195, 249, 249, 256, 256, 303, 303, 343, 343, 417, 417, 448, 448, 501, 501, 525, 525, 543, 543, 564, 564, 608, 608, 630, 630, 666, 666, 711, 711, 739, 739, 772, 772, 805, 805, 819, 819, 831, 831, 899, 899, 919, 919, 929, 929, 975, 975, 989, 989, 1025, 1025, 1045, 1045, 1059, 1059, 1102, 1102, 1161, 1161, 1306, 1306]}, "(0, ζ, 0)": {"ζ = 0": [0, 0, 0, 57, 63, 96, 100, 101, 123, 133, 133, 226, 243, 257, 264, 286, 292, 303, 313, 357, 409, 444, 448, 459, 489, 491, 499, 508, 530, 558, 572, 593, 611, 624, 631, 644, 655, 662, 664, 731, 739, 750, 772, 773, 801, 816, 820, 822, 824, 853, 893, 895, 913, 928, 930, 948, 983, 984, 989, 1000, 1021, 1029, 1036, 1048, 1054, 1066, 1080, 1140, 1167, 1175, 1175, 1310], "ζ = 1/4*": [53, 57, 64, 69, 83, 84, 123, 132, 176, 197, 210, 237, 246, 258, 258, 263, 285, 326, 358, 393, 407, 424, 430, 464, 468, 480, 486, 494, 532, 552, 565, 581, 591, 614, 644, 650, 659, 674, 693, 712, 726, 740, 769, 780, 785, 786, 802, 815, 818, 828, 891, 893, 905, 924, 950, 968, 968, 982, 1007, 1014, 1022, 1032, 1043, 1063, 1065, 1075, 1111, 1131, 1166, 1175, 1190, 1253], "ζ = 1/2": [65, 66, 67, 74, 81, 87, 149, 182, 199, 210, 226, 241, 255, 277, 279, 291, 336, 341, 385, 407, 409, 419, 424, 425, 435, 463, 463, 529, 540, 549, 564, 578, 599, 600, 636, 642, 661, 676, 690, 695, 723, 737, 744, 746, 775, 781, 802, 811, 814, 826, 895, 898, 907, 916, 957, 957, 972, 981, 1014, 1016, 1022, 1028, 1059, 1067, 1082, 1091, 1133, 1151, 1167, 1177, 1184, 1201]}, "(0, 0, ζ)": {"ζ = 0": [0, 0, 0, 57, 63, 91, 96, 101, 123, 133, 136, 226, 243, 256, 264, 286, 292, 301, 313, 359, 409, 444, 448, 459, 489, 491, 499, 505, 530, 555, 573, 593, 611, 619, 632, 644, 662, 662, 664, 732, 739, 739, 772, 801, 808, 808, 816, 820, 833, 871, 893, 901, 904, 913, 928, 943, 972, 983, 984, 1021, 1029, 1036, 1047, 1048, 1054, 1064, 1070, 1080, 1167, 1175, 1209, 1309], "ζ = 1/4*": [52, 56, 58, 75, 82, 86, 121, 139, 182, 196, 222, 231, 249, 258, 259, 260, 275, 320, 367, 368, 382, 437, 452, 465, 469, 482, 488, 495, 546, 567, 571, 587, 618, 619, 632, 637, 646, 665, 678, 713, 716, 719, 763, 768, 768, 783, 806, 823, 823, 852, 866, 866, 926, 936, 941, 952, 992, 1003, 1012, 1014, 1027, 1041, 1047, 1072, 1076, 1079, 1098, 1112, 1172, 1182, 1208, 1253], "ζ = 1/2": [60, 60, 68, 68, 87, 87, 176, 176, 212, 212, 230, 230, 263, 263, 270, 270, 297, 297, 405, 405, 428, 428, 457, 457, 490, 490, 500, 500, 534, 534, 537, 537, 612, 612, 635, 635, 675, 675, 677, 677, 713, 713, 713, 713, 764, 764, 783, 783, 838, 838, 865, 865, 936, 936, 966, 966, 1003, 1003, 1012, 1012, 1042, 1042, 1064, 1064, 1102, 1102, 1152, 1152, 1178, 1178, 1193, 1193]}}, "density_of_states": {"bin_width_cm-1": 100, "percent_of_modes": [8, 5, 8, 7, 9, 9, 9, 10, 8, 6, 12, 7, 2, 0]}, "mean_frequency_cm-1": 636, "mean_frequency_by_element_cm-1": {"Hg": 74, "B": 840, "O": 600}, "debye_temperature_of_the_mean_frequency_K": 1221, "widest_gap_cm-1": 0, "zero_point_energy_meV_per_atom": 118.3, "vibrational_free_energy_meV_per_atom": {"50 K": 118, "100 K": 117, "200 K": 112, "298 K": 102, "600 K": 48, "1000 K": -72}, "vibrational_entropy_J_per_K_mol_atoms": {"50 K": 1.1, "100 K": 3.0, "200 K": 7.2, "298 K": 11.4, "600 K": 23.0, "1000 K": 34.1}, "isochoric_heat_capacity_J_per_K_mol_atoms": {"50 K": 1.9, "100 K": 4.0, "200 K": 8.6, "298 K": 12.8, "600 K": 20.0, "1000 K": 22.9}, "isochoric_specific_heat_at_298_K_J_per_g_K": 0.431, "mean_on_site_force_constant_N_per_m": {"Hg": 85, "B": 499, "O": 419}, "rms_displacement_along_one_axis_at_298_K_Å": {"Hg": 0.089, "B": 0.061, "O": 0.067}, "rms_displacement_along_one_axis_at_0_K_Å": {"Hg": 0.035, "B": 0.048, "O": 0.049}, "rms_displacement_by_axis_at_298_K_Å": {"Hg": {"a": 0.088, "b": 0.093, "c": 0.085}, "B": {"a": 0.06, "b": 0.062, "c": 0.06}, "O": {"a": 0.065, "b": 0.07, "c": 0.066}}}, "structure": {"cell": {"a": 10.678, "b": 4.39, "c": 4.193}, "sites": [["Hg", "2a", 0, 0.1805, 0], ["B", "4b", 0.1204, 0.6734, 0.4933], ["B", "4b", 0.249, 0.8258, 0.9717], ["O", "2a", 0, 0.7742, 0.3846], ["O", "4b", 0.1343, 0.7287, 0.8321], ["O", "4b", 0.1398, 0.3535, 0.4192], ["O", "4b", 0.2227, 0.8646, 0.3283]], "relaxed_in": "r²SCAN", "starting_structure": "a measured one from the Crystallography Open Database"}, "ground_state": {"method": "r²SCAN", "program": "dft", "energy_above_hull_meV_per_atom": 34, "magnetic_order": "none"}, "notes_on_the_results": {"notes": ["The zone's boundary is listed only where a wave doubles the cell. The softest mode there has 71% of its kinetic energy on Hg and 21% on O. Hg moves furthest.", "The spectrum has no gap wider than 6 cm⁻¹.", "The remaining notes are on the crystal's structure and ground state.", "The crystal lies 34 meV per atom above another structure of this formula, one from the Materials Project in space group Pbca."]}, "run_times": {"this_property": ["r²SCAN single point (24 atoms, 128 k-points): 28 s on 4 vCPUs (AMD EPYC).", "r²SCAN single point, 245 runs: from 8 s (24 atoms, 128 k-points) to 2.1 min (96 atoms, 32 k-points) on 16 vCPUs, summing to 2.0 h.", "r²SCAN DFPT permittivity and Born charges with their ground state (24 atoms, 80 k-points, further k-points of its own for the field's response): 27 s on 16 vCPUs (AMD EPYC).", "phonopy, phonon spectrum and thermal properties from given force constants (24 atoms): 6 s on 4 vCPUs (AMD EPYC).", "phonopy, phonon density of states from given force constants (24 atoms): 3 s on 4 vCPUs (AMD EPYC).", "phonopy, phonon dispersion from given force constants (24 atoms): 2 s on 4 vCPUs (AMD EPYC).", "Together these used 32 vCPU-hours."]}}